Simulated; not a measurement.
{"formula": "ErTaO4", "space_group": "C2/c", "property": "Bader charges", "method": {"name": "r²SCAN, with Bader's analysis of the density", "program": "our DFT code", "known_error": "In our tests on ten compounds of lanthanides with 4f in the core, our DFT code's charge on the lanthanide was 0.03 to 0.08 e higher than VASP's, and no other element's differed by more."}, "notes": ["Sites are numbered by element in the order of the structure's list, and are given only where an element's atoms differ by 0.05 e or more.", "A Bader charge is not an oxidation state: in a salt it's usually smaller, and in an alloy it also counts how the atoms share the space.", "Our own script averages the atoms' charges, and gives any maximum of the density on a bond between two like atoms of a non-metal or metalloid to those atoms.", "The values leave out spin–orbit coupling.", "The remaining notes are on the crystal's structure and ground state.", "Er is calculated as trivalent, with its 4f electrons held in the core, so their moment and levels are left out. Its PAW file is pslibrary's, regenerated with an added f projector that was set by agreement with VASP.", "The gap in r²SCAN is usually too narrow, but the 4f levels that are left out, above all Pr's and Tb's, can really lie inside a wide gap, and make the real one narrower still.", "The ground state's values with spin–orbit coupling are our DFT code's without it, plus the changes that VASP finds in r²SCAN, since our DFT code can't add it with our PAW files that hold 4f electrons in the core."], "values": {"mean_charges_e": {"Er": 2.27, "Ta": 2.96, "O": -1.31}, "charges_of_unlike_sites_e": {"O1": -1.28, "O2": -1.34}, "mean_basin_volumes_Å3": {"Er": 12.0, "Ta": 9.5, "O": 12.6}}, "structure": {"cell": {"a": 6.944, "b": 10.861, "c": 5.038, "beta": 130.93}, "sites": [["Er", "4e", 0, 0.1311, 0.25], ["Ta", "4e", 0, 0.603, 0.25], ["O", "8f", 0.1598, 0.289, 0.6605], ["O", "8f", 0.2452, 0.4687, 0.2148]], "relaxed_in": "r²SCAN", "starting_structure": "a calculated one from the Materials Project"}, "ground_state": {"method": "r²SCAN", "program": "our DFT code", "energy_above_hull_meV_per_atom": 0, "magnetic_order_without_4f_moments": "none"}, "run_times": {"this_property": ["Our DFT code, r²SCAN single point with Bader charges (12 atoms, 288 k-points): 25 s on 4 vCPUs (AMD EPYC)."]}}